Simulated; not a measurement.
{"formula": "Ba2ZnSnSe5", "space_group": "Cmc2_1", "property": "orbital make-up of the electronic states", "method": {"name": "r²SCAN+rVV10, with Löwdin's projections of the states", "program": "our DFT code", "known_error": "In our tests on 61 crystals, our DFT code and VASP agreed within 0.05 eV on a centre and 1 point on a share nine times in ten, but another choice of orbitals often changes a share by 10 to 60% of itself, and typically moves a centre by 0.1 eV, or by 0.3 for an early metal's d and 0.7 for a metal's p."}, "notes": ["Our DFT code projects the states on free atoms' orbitals, made orthogonal by Löwdin's method, and our own script averages over energy, so counts and shares are approximate.", "A shell's centre is the mean energy of the middle 80% of its filled states, over all its element's atoms, and its marks are the means around their 10% and 90% points. Its count includes its share of the bonds, so a formally empty shell has one too.", "In our tests against measurement (in arXiv:1505.05245 and arXiv:2007.11150), r²SCAN put the d states of Zn and Cd 1.6 to 3.2 eV too high.", "Energies are from the valence-band top, and states are counted down to −17 eV. A shell may have gaps between its marks, so its centre is a mean and needn't be a level. Weight in a distant band can pull a mark far out, and the centre too.", "The shares of the highest filled and the lowest empty state are means over any states that are degenerate with them. Those within 0.3 eV can differ, since a flatter band nearby can outweigh that state.", "The rest of the states lies in shells that aren't named, such as most elements' outer s, or in no orbital, as between the atoms. Most metals' empty p shells aren't projected on, so their neighbours' counts and shares take in part of that weight.", "The empty d shell of Ba is projected on for the shares, and not for the counts.", "The d shell of Ba is wide enough to take in part of the neighbours' states, so its weight in the filled states can be too high.", "These states are calculated without spin–orbit coupling, which would split Ba 5p, Se 4p and Sn 5p."], "caution": "The crystal's structure or ground state is in some doubt; see the notes after the results.", "structure": {"cell": {"a": 4.193, "b": 18.871, "c": 12.931}, "sites": [["Ba", "4a", 0, 0.1116, 0], ["Ba", "4a", 0, 0.1261, 0.3857], ["Zn", "4a", 0, 0.4348, 0.2581], ["Sn", "4a", 0, 0.2134, 0.6723], ["Se", "4a", 0, 0.0699, 0.6553], ["Se", "4a", 0, 0.2823, 0.0326], ["Se", "4a", 0, 0.3029, 0.3182], ["Se", "4a", 0, 0.3516, 0.6908], ["Se", "4a", 0, 0.501, 0.4144]], "relaxed_in": "r²SCAN+rVV10", "starting_structure": "a calculated one from the Alexandria database"}, "values": {"filled_shells": {"Ba 5p": {"electrons_per_atom": 6.0, "centre_eV": -12.34, "lower_mark_eV": -13.1, "upper_mark_eV": -11.3}, "Zn 3d": {"electrons_per_atom": 10.0, "centre_eV": -6.31, "lower_mark_eV": -6.5, "upper_mark_eV": -6.1}, "Sn 5s": {"electrons_per_atom": 1.3, "centre_eV": -7.56, "lower_mark_eV": -13.0, "upper_mark_eV": -6.0}, "Sn 5p": {"electrons_per_atom": 2.0, "centre_eV": null, "lower_mark_eV": null, "upper_mark_eV": -2.4}, "Se 4p": {"electrons_per_atom": 5.0, "centre_eV": -1.83, "lower_mark_eV": -4.5, "upper_mark_eV": -0.6}}, "shares_within_0.3_eV_of_the_valence_band_top_percent": {"Se 4p": 91, "Ba 5d": 4, "Zn 3d": 2, "the rest": 3}, "shares_within_0.3_eV_of_the_conduction_band_bottom_percent": {"Se 4p": 49, "Sn 5s": 25, "Ba 5d": 13, "Sn 5p": 1, "the rest": 12}, "shares_of_the_highest_filled_state_percent": {"Se 4p": 91, "Ba 5d": 4, "Zn 3d": 2, "Sn 5s": 1, "the rest": 2}, "shares_of_the_lowest_empty_state_percent": {"Se 4p": 44, "Sn 5s": 25, "Ba 5d": 14, "Sn 5p": 1, "the rest": 16}}, "ground_state": {"method": "r²SCAN+rVV10", "program": "our DFT code", "energy_above_hull_meV_per_atom": 52, "magnetic_order": "none"}, "notes_on_the_results": {"notes": ["Part of Sn 5p lies far down, among the s bands, which pull its lower mark down to −12.9 eV, and can pull its centre too, which comes out at −5.28 eV, so neither is given as a value.", "The highest energy at which Ba 5p holds most of the states is −11.98 eV, with no empty range between that and the next filled states.", "The remaining notes are on the crystal's structure and ground state.", "In r²SCAN+rVV10, a gap as narrow as this crystal's is often half the real one, or less."]}, "run_times": {"this_property": ["Our DFT code, r²SCAN+rVV10 single point with density of states, 2 runs (18 atoms, 147 k-points, 980-point k-mesh for the density of states): 3.6 to 4.6 min each on 16 vCPUs (AMD EPYC).", "Of these, the runs added for the analysis of the shells (methods run: r²SCAN+rVV10) used 74 vCPU-minutes.", "Of these, the runs added for the analysis of the band edges (methods run: r²SCAN+rVV10) used 58 vCPU-minutes.", "A calculation may also rest on runs that weren't added for it."]}}